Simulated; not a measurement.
{"step": "RhCl(CO)2* → Rh(CO)2* + Cl*", "face": "MnP-type RhSi(011)", "about": "Part of a network of reactions for the thermal atomic layer deposition of RhSi on itself. The slab was cut from the crystal at rev-vdW-DF2's lattice (a = 5.570, b = 3.107, c = 6.393 Å), and is 7.0 Å thick, with its lowest 50% of atoms held and Si outermost. In rev-vdW-DF2 it had the lowest surface energy of 38 endings of 9 low-index faces that aren't polar, each in its smallest cell, at chemical potentials midway between those of the film's equilibria with its two neighbouring solids. In rev-vdW-DF2's tests of this slab with Cl, CO and an adatom, a finer k-mesh than the energies' moved an energy of adsorption by up to 0.02 eV (1.2%), and more held layers by 0.05 eV (3.8%), where the percentages are of those energies' mean size. The film is taken to be this form of the crystal, though it may grow in another, or be amorphous.", "method": "Plane-wave PAW DFT in our DFT code. rev-vdW-DF2 made the structures and vibrations, from starts that learned potentials proposed, and r²SCAN+rVV10, optB88-vdW and RPBE are single points on those structures. optB88-vdW is close kin to rev-vdW-DF2, so their agreement shows little, and RPBE has no dispersion, so it binds large fragments too weakly. A star marks what is adsorbed. Each fragment is alone in its cell on a clean face, where a film that grows is crowded and rough. Energies are electronic, with no zero-point energy unless they say so. The slab is Rh48Si48, with its lowest 48 atoms held, in a cell of 1.58 nm² by 25 Å, with a dipole correction. Its k-mesh is 2×2 shifted for structures and 2×2 shifted for energies, which are extrapolated from a Gaussian smearing of 0.2 eV. Each energy had a search for lower electronic states. rev-vdW-DF2's also tested for a magnet, and the other methods have spin only where it found one. Wavenumbers are with the slab held still, so by the reduced mass the stretch of a bond to one of its atoms is too low, by up to about half where that atom is much the lighter. Reactants and products are each at their lowest found, and apart, from runs that aren't among those timed here. For a metal complex that any cycle doses, a whole silane, H2, O2, O3 and N2O, that is only among the forms in which it lands from the gas. Free molecules and solids were relaxed in rev-vdW-DF2 too, in cells and meshes of their own, and each method has one cutoff for them and the slab. Atoms count as bonded within 1.22 times the sum of their covalent radii plus 0.1 Å, and hollows of different stacking aren't told apart.", "search": "The learned potential PET-MAD began 18 scans and 40 guesses with the bonds half made, and refined the lowest, which it also tried at 24 other places. Another learned potential climbed from 32 copies of the lowest tops. DFT tried 4 of the lowest paths, and a lower one may exist. Moves between sites and conformers are taken to be faster than the step. One calculator jumped between all these structures, which is the likely cause of any warning on its trajectory's energy.", "known_errors": ["Against 15 barriers of small molecules on Ru, Rh, Ir and NiAl, derived from measurements (three are those of functionals that match molecular beams, one of them RPBE), the mean absolute error was 0.41 eV (46% of the mean size) in rev-vdW-DF2, 0.50 (55%) in r²SCAN+rVV10, 0.35 (39%) in optB88-vdW and 0.16 (18%) in RPBE. On average rev-vdW-DF2 put the 7 from the gas 0.56 eV (77%) too low, the 5 splittings on the surface 0.29 eV (31%) too low and the 3 recombinations 0.28 eV (22%) too high. In rev-vdW-DF2, 29 differences between them of over 0.2 eV (0.87 on average) were 58% off, and 86% had the right sign. So rev-vdW-DF2 missed our pass mark (0.2 eV and 25%, with differences under 50% off and 85% right in sign). RPBE met it. Trends between faces are barely tested. No measured case had a halogen, a precursor or a large ligand, or was on Mo or a silicide.", "In all 26 whole reactions that were checked against tabulated enthalpies (of metal halides, carbonyls and RuO₄), all four methods put the way from the gaseous precursor to the film too far uphill, by a mean 1.6 to 1.9 eV a molecule (47% to 57% of the mean size). Their spread doesn't show this error, and how it's shared among the steps is unknown.", "A random 162 steps were searched again on PET-MAD alone, about three times as hard and from another seed. In rev-vdW-DF2 its top was over 0.1 eV lower (about 14% of a typical barrier) in 24, and that much higher in 11. Only 10 of the lower ones were converged saddles that lead to the products, and those were at most 0.5 eV lower.", "As a test of the program alone, VASP made r²SCAN+rVV10 single points on the same structures for 1099 steps of smaller fragments without spin. Its barriers differed from our DFT code's by a mean 0.004 eV (0.6% of their mean size), and by at most 0.03."], "outcome": "The top is a saddle that was converged on DFT's forces, with a negative curvature along its mode. DFT relaxations from its two sides gave the structures before and after it. Those could stop at 0.05 eV/Å, so either may be a shelf and no true minimum.", "top_above_the_reactants_eV": {"rev-vdW-DF2": 0.17, "r²SCAN+rVV10": 0.21, "optB88-vdW": 0.09, "RPBE": 0.06, "range": "0.15 eV, 113% of their mean size (0.12 eV without RPBE)"}, "top_above_the_free_molecule_eV": {"rev-vdW-DF2": -3.36, "r²SCAN+rVV10": -3.62, "optB88-vdW": -3.36, "RPBE": -1.94, "range": "1.68 eV, 55% of their mean size (0.26 eV without RPBE)", "signs": "agree"}, "reaction_energy_eV": {"rev-vdW-DF2": -0.63, "r²SCAN+rVV10": -0.65, "optB88-vdW": -0.7, "RPBE": -0.94, "range": "0.31 eV, 42% of their mean size (0.07 eV without RPBE)", "signs": "agree"}, "rates": {"about": "By transition-state theory, at kT/h over the highest in free energy of the top and the two sides, with no tunnelling, diffusion or count of equivalent paths. Where two fragments meet, a constant is per site, and is to be multiplied by both coverages. The adsorbate's atoms vibrate harmonically on a rigid slab, with imaginary modes and those under 50 cm⁻¹ raised to that, which understates the entropy of what is loosely bound.", "°C": [200, 300, 400], "forward": {"rev-vdW-DF2_zero_point_change_to_the_top_eV": -0.01, "rev-vdW-DF2_prefactor_over_the_top_at_300_°C_per_s": "7.5e+12", "log10_rate_constant_per_s": {"rev-vdW-DF2": [11.2, 11.5, 11.7], "r²SCAN+rVV10": [10.7, 11.1, 11.4], "optB88-vdW": [12.0, 12.2, 12.3], "RPBE": [12.4, 12.5, 12.6], "range": [1.7, 1.4, 1.2], "range_without_RPBE": [1.3, 1.1, 0.9]}}, "backward": {"rev-vdW-DF2_zero_point_change_to_the_top_eV": -0.02, "rev-vdW-DF2_prefactor_over_the_top_at_300_°C_per_s": "7.0e+11", "log10_rate_constant_per_s": {"rev-vdW-DF2": [3.6, 5.1, 6.1], "r²SCAN+rVV10": [2.9, 4.5, 5.6], "optB88-vdW": [3.6, 5.0, 6.1], "RPBE": [1.4, 3.3, 4.5], "range": [2.2, 1.8, 1.6], "range_without_RPBE": [0.7, 0.6, 0.5]}}, "from_the_gas": {"about": "Of an ideal gas that is trapped at every collision, and then either leaves or takes this step, on 15 sites a nm².", "collisions_per_site_and_s_at_10_Pa": [5800.0, 5300.0, 4900.0], "log10_chance_per_collision": {"rev-vdW-DF2": [0.0, 0.0, 0.0], "r²SCAN+rVV10": [0.0, 0.0, 0.0], "optB88-vdW": [0.0, 0.0, 0.0], "RPBE": [0.0, 0.0, 0.0], "range": [0.0, 0.0, 0.0], "range_without_RPBE": [0.0, 0.0, 0.0]}}}, "in_rev-vdW-DF2": {"apart": {"RhCl(CO)2*": "Rh to 4 Rh and 2 Si; C to 1 Rh (×2); Cl to 1 Si", "Rh(CO)2*": "Rh to 4 Rh and 2 Si", "Cl*": "Cl to 1 Si"}, "along_the_path": {"before": {"eV_against_the_top_on_the_structures_mesh": -0.16, "parting_Rh1–Cl6_Å": 2.64, "bonded": "Rh to 4 Rh and 2 Si; C to 1 Rh (×2); Cl to 1 Si"}, "top": {"eV_against_the_top_on_the_structures_mesh": 0.0, "parting_Rh1–Cl6_Å": 3.19, "bonded": "Rh to 4 Rh and 2 Si; C to 1 Rh; Cl to 1 Si"}, "after": {"eV_against_the_top_on_the_structures_mesh": -0.38, "parting_Rh1–Cl6_Å": 3.59, "bonded": "Rh to 4 Rh and 2 Si; Cl to 1 Si"}}, "at_the_top": {"bonds_to_the_slab_Å": {"Rh1–Si(s)": [2.35, 2.44], "Rh1–Rh(s)": [2.74, 2.77, 2.79, 2.86], "C2–Rh(s)": [2.06], "Cl6–Si(s)": [2.13]}, "own_bonds_Å": {"Rh1–C2": 2.03, "C2–O3": 1.18, "Rh1–C4": 1.89, "C4–O5": 1.16}, "bader_charge_e": -1.21, "bader_charges_e": {"Rh1": -0.09, "C2": 0.82, "O3": -1.09, "C4": 0.94, "O5": -1.1, "Cl6": -0.69}, "work_function_eV": {"clean": 4.84, "with_it": 5.25}, "d_band_centre_of_the_bonded_atoms_when_clean_eV": -2.06, "largest_move_of_a_slab_atom_Å": 0.54, "wavenumbers_cm-1": "32i 50 59 67 84 128 143 177 206 274 298 321 371 422 425 451 1819 1976", "structure_Å": "Rh1 0.00 0.00 0.96; C2 -1.81 -0.73 1.52; O3 -2.25 -1.18 2.51; C4 0.47 1.50 2.02; O5 0.81 2.35 2.72; Cl6 2.26 -1.64 2.52; Si(s) -0.11 0.02 -1.47; Rh(s) -2.40 -0.33 -0.42; Rh(s) 1.96 1.15 -0.78; Rh(s) -0.73 2.24 -0.50; Rh(s) -0.36 -2.26 -0.54; Si(s) 1.90 -1.29 0.45"}}, "doubts": ["Some of these results are doubtful; see the notes after them."], "notes_on_the_results": {"doubts": ["On PET-MAD the molecule broke as it landed in 30 of 112 tries, so it probably also has a faster way to split than this one."]}, "run_times": ["a search for a fragment's poses with the learned potential PET-MAD (102 atoms): 1,365 s on 16 vCPUs (AMD EPYC).", "a search for a step's saddles with the learned potential PET-MAD (102 atoms): 859 s on 16 vCPUs (AMD EPYC).", "rev-vdW-DF2 search for a saddle and its ends in our DFT code, with the learned potential PET-MAD choosing the steps, 2 runs (102 atoms): 942 to 1,747 s each on 16 vCPUs (AMD EPYC, Intel Xeon).", "rev-vdW-DF2 relaxation of a slab in our DFT code (96 atoms): 34 s on 16 vCPUs (AMD EPYC).", "rev-vdW-DF2 single point on a slab in our DFT code, with a search for lower electronic states, 3 runs (96 to 102 atoms): 30 to 505 s each on 16 vCPUs (AMD EPYC, Intel Xeon).", "r²SCAN+rVV10 single point on a slab in our DFT code, with a search for lower electronic states, 2 runs (96 to 102 atoms): 138 to 143 s each on 16 vCPUs (AMD EPYC).", "optB88-vdW single point on a slab in our DFT code, with a search for lower electronic states, 2 runs (96 to 102 atoms): 26 to 57 s each on 16 vCPUs (AMD EPYC).", "RPBE single point on a slab in our DFT code, with a search for lower electronic states, 2 runs (96 to 102 atoms): 19 to 38 s each on 16 vCPUs (AMD EPYC).", "searches for saddles and their ends with a learned potential, and not DFT (102 atoms): 31 s on one shared H100.", "rev-vdW-DF2 force constants of an adsorbate by finite differences in our DFT code (102 atoms): 695 s on 16 vCPUs (AMD EPYC)."]}